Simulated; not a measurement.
{"formula": "LiTlThCl6", "space_group": "P-31c", "property": "Bader charges", "method": {"name": "r²SCAN+rVV10, with Bader's analysis of the density", "program": "our DFT code", "known_error": "In our tests on over 100 crystals, our DFT code's and VASP's mean charges of an element differed by 0.01 e in the median, and by about 0.3 e at most, in perchlorates, where our DFT code's match a calculation with all the electrons."}, "notes": ["A Bader charge is not an oxidation state: in a salt it's usually smaller, and in an alloy it also counts how the atoms share the space.", "Our own script averages the atoms' charges, and gives any maximum of the density on a bond between two like atoms of a non-metal or metalloid to those atoms.", "The values leave out spin–orbit coupling.", "The remaining notes are on the crystal's structure and ground state.", "Without spin–orbit coupling, the gap in r²SCAN+rVV10 of a halide of Tl or Pb is typically about 10% too narrow.", "With spin–orbit coupling a gap in r²SCAN+rVV10 is usually too narrow, so it needn't be nearer the real one than the gap without."], "structure": {"cell": {"a": 6.832, "c": 13.502}, "sites": [["Li", "2c", "1/3", "2/3", 0.25], ["Tl", "2b", 0, 0, 0], ["Th", "2d", "2/3", "1/3", 0.25], ["Cl", "12i", 0.0123, 0.3782, 0.1378]], "relaxed_in": "r²SCAN+rVV10", "starting_structure": "a calculated one from the Alexandria database"}, "values": {"mean_charges_e": {"Li": 0.92, "Tl": 0.79, "Th": 2.62, "Cl": -0.72}, "mean_basin_volumes_Å3": {"Li": 3.7, "Tl": 32.5, "Th": 20.2, "Cl": 34.8}}, "ground_state": {"method": "r²SCAN+rVV10", "program": "our DFT code", "energy_above_hull_meV_per_atom": 64, "magnetic_order": "none"}, "notes_on_the_results": {"notes": ["The basins leave out 3% of the cell, where the density is under 0.001 electrons per bohr³."]}, "run_times": {"this_property": ["Our DFT code, r²SCAN+rVV10 single point with Bader charges (18 atoms, 75 k-points): 58 s on 4 vCPUs (Intel Xeon)."]}}